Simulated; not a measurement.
{"formula": "C13H8Cl2O", "space_group": "C2/c", "property": "spin–orbit splittings at the band edges", "method": {"name": "r²SCAN with spin–orbit coupling", "program": "dft", "known_error": "In our tests on 11 semiconductors with no atom heavier than tellurium, r²SCAN's split-off energies were typically 5% under the measured ones (in Carrier and Wei, arXiv:cond-mat/0403409), while its gaps are usually too narrow, and its spin splittings have had only one test against measurement (Sakano et al., arXiv:1205.3005)."}, "notes": ["The bands, and so the gap, were made self-consistent with spin–orbit coupling, with no atom moved.", "The crystal has an inversion, which with time reversal keeps every level twofold, so no band's spins are split.", "Coordinates of k are in the reciprocal axes of the conventional cell.", "The remaining notes are on the crystal's structure and ground state.", "In a crystal of molecules, the gap in r²SCAN+rVV10 was typically 35 to 45% narrower than by G₀W₀ in our tests."], "values": {"r²SCAN_gap_without_the_coupling_eV": 2.94, "r²SCAN_gap_with_the_coupling_eV": 2.94, "valence_top_at": "near k = (0.5, 0, 0.04)", "conduction_bottom_at": "zone-boundary point k = (1, 0, 0)", "valence_spin_splitting_meV": 0, "valence_spin_splitting_coefficient_α_eV_Å": 0, "conduction_spin_splitting_meV": 0, "conduction_spin_splitting_coefficient_α_eV_Å": 0}, "structure": {"cell": {"a": 24.245, "b": 5.984, "c": 7.226, "beta": 97.33}, "sites": [["C", "4e", 0, 0.0118, 0.25], ["C", "8f", 0.0531, 0.1371, 0.2922], ["C", "8f", 0.0549, 0.3495, 0.3726], ["C", "8f", 0.1031, 0.0362, 0.2589], ["C", "8f", 0.1047, 0.4622, 0.4161], ["C", "8f", 0.1533, 0.1478, 0.2991], ["C", "8f", 0.1534, 0.3615, 0.3761], ["H", "8f", 0.017, 0.4291, 0.4016], ["H", "8f", 0.1019, 0.1295, 0.6978], ["H", "8f", 0.1056, 0.3726, 0.9773], ["H", "8f", 0.1918, 0.0722, 0.2698], ["O", "4e", 0, 0.8068, 0.25], ["Cl", "8f", 0.2149, 0.4891, 0.9183]], "relaxed_in": "r²SCAN+rVV10", "starting_structure": "a measured one from the Crystallography Open Database"}, "ground_state": {"method": "r²SCAN+rVV10", "program": "dft", "energy_above_hull_meV_per_atom": 220, "magnetic_order": "none"}, "notes_on_the_results": {"notes": ["Without the coupling, the valence edge at Γ has three levels within 118 meV. With it, the second pair of levels there lies 53 meV lower than the first, and the third 118 meV lower. The closest fit to one threefold level has a split-off energy of 3.3 meV. That doesn't count as a value, since unrelated levels can fit so small an energy by chance.", "Without the coupling, the conduction edge isn't a threefold level that lies clear of the other bands, so it gets no split-off energy."]}, "run_times": {"this_property": ["r²SCAN single point, 2 runs (48 atoms): 12 s (100 k-points) and 16 s (25 k-points) on 16 vCPUs.", "r²SCAN single point with band energies, 2 runs (48 atoms, 25 k-points): 7 s (bands at 12 k-points) and 15 s (bands at 55 k-points) on 16 vCPUs (AMD EPYC).", "r²SCAN+SOC single point with band energies (48 atoms, 25 k-points, with a search for the band edges over many further k-points): 17 s on 16 vCPUs (AMD EPYC).", "Together these used 18 vCPU-minutes."]}}